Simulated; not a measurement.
{"subject": "Diffusion of one Ni adatom at an A step (with a square microfacet) of Ir(111)", "series": ["Adatoms at an A step (with a square microfacet) of Ir(111), in which the adatom changes", "Ni adatoms at an A step (with a square microfacet) of metals' close-packed faces, in which the substrate's metal changes"], "substrate": "The cell has Ir₈₀ and one adatom, in 10.84 × 11.18 Å at 90°, and is 24.3 Å high. It was cut from the fcc crystal (a = 3.834 Å in r²SCAN+rVV10), with close-packed rows along x, and its lowest 40 atoms are held. The slab is the vicinal (3 2 2) face, whose straight steps have no kinks and lie only four or five rows apart. The clean slab was relaxed in each semilocal method, also from one random shake, which found nothing lower by over 0.02 eV. No other reconstruction was tried, whatever the real face does.", "method": {"r²SCAN+rVV10": "Plane-wave PAW in the DFT code, with a cutoff of 570 eV (the middle of a smooth one), 3 × 3 k-points centred on Γ, Gaussian smearing of 0.15 eV extrapolated to zero, and a dipole correction. Spin is collinear, with a free moment. Each site and saddle is converged to 0.03 eV/Å on DFT's own forces, and each saddle's DFT curvature along its path is negative or nearly zero, unless a doubt says otherwise. Forces had an SCF tolerance of 1e-6 eV an atom, which is looser than the default. Each energy had the default, and the program's search for lower electronic states.", "PBEsol": "Converged in the same way at its own lattice constant (-0.1%), with a cutoff of 420 eV. Its points began at r²SCAN+rVV10's, and it had no search of its own for other sites or paths.", "RPBE": "Converged in the same way at its own lattice constant (+1.4%), with a cutoff of 420 eV. Its points began at r²SCAN+rVV10's, and it had no search of its own for other sites or paths.", "search": "The learned potential PET-OMat-S v1.0.0, corrected to this case's 32 r²SCAN+rVV10 points, proposed the structures. From 18 unlike places it found 7 sites and traced 6 paths between sites, and 3 exchanges with one surface atom, of which DFT followed the lowest if it came within about 0.6 eV of the hops. Every energy here is DFT's, but which sites a saddle joins, and the stability of each point in other directions, rest on that corrected potential.", "left_out": "The energies have no zero-point or thermal part, and no spin–orbit coupling. The cell is neutral, and the surface has no defects but those named."}, "known_errors": ["Against 5 measured barriers along steps, r²SCAN+rVV10's median error is 35% (0.27 eV), and against 10 measured Ehrlich–Schwoebel barriers it is 0.15 eV (120% of their mean size), with 0.68 eV the worst. PBEsol's are 39% and 136%, and RPBE's 30% and 98%. Always guessing the median measured value would err by 18% and 0.05 eV (44%), so both miss our marks. It was noticed afterwards that one measured descent probably counts from a trap at the step's brink. Counted so, r²SCAN+rVV10's median error falls to 0.10 eV (85%), which still misses. Real steps have kinks, at which descent can be easier. On flat faces, mostly of metals, r²SCAN+rVV10's barriers have a median error of 26% against 87 measurements, which misses our mark of 20%.", "Against 26 measured adsorption energies of metal atoms, nearly all on metals, r²SCAN+rVV10's median error is 26% (0.53 eV; always guessing the measured median gives 15%), and it binds too strongly in 21. That misses our mark of 10%.", "A harder search from other starts, begun on another potential, was made for 7 random cases of this sort (1 slower one had not ended, and may do worse). It changed none of 27 barriers by over 0.03 eV, and 1 more had a value in only one of the searches. Rearranged structures are only met by chance, and it met one over 0.1 eV below the usual search's lowest in none of those cases.", "In 4 random cases at steps, one more layer with a finer k-mesh and more vacuum changed barriers by a mean of 0.02 eV (4% of their mean size) and at most 0.05 eV, and adsorption energies by a mean of 0.01 eV (1% or less of their mean size) and at most 0.01 eV. It changed one case's Ehrlich–Schwoebel barriers by more, from +0.09 to -0.06 eV by a hop, and from -0.07 to -0.16 by exchange. Wider terraces weren't tried. "], "meanings": "An adsorption energy is from the clean slab and the free atom, and is negative where the atom binds. The terrace's hop runs along the step, between the first and second rows behind the edge's own. A barrier for descending counts from the lowest site at the brink, or from the terrace's if the brink has none. An Ehrlich–Schwoebel barrier is the descent's saddle less that of the terrace's hop. In an exchange the adatom takes the place of an atom of the edge, and pushes it out to the step's foot. Exchange on the terrace and along the foot isn't covered, though on some (100) faces it is the terrace's easier move.", "energies_eV": {"barrier for hopping on the terrace": {"r²SCAN+rVV10": 0.243, "PBEsol": 0.218, "RPBE": 0.201}, "barrier for hopping along the step's foot": {"r²SCAN+rVV10": 0.814, "PBEsol": 0.876, "RPBE": 0.753}, "barrier for descending by a hop": {"r²SCAN+rVV10": 0.397, "PBEsol": 0.447, "RPBE": 0.347}, "Ehrlich–Schwoebel barrier, by a hop": {"r²SCAN+rVV10": 0.123, "PBEsol": 0.119, "RPBE": 0.04}, "barrier for descending by exchange": {"r²SCAN+rVV10": 0.934, "PBEsol": 1.085, "RPBE": 0.976}, "Ehrlich–Schwoebel barrier, by exchange": {"r²SCAN+rVV10": 0.66, "PBEsol": 0.758, "RPBE": 0.668}, "energy at the step's foot, from the terrace": {"r²SCAN+rVV10": -1.17, "PBEsol": -1.158, "RPBE": -0.94}, "adsorption energy at the step's foot": {"r²SCAN+rVV10": -5.232, "PBEsol": -5.747, "RPBE": -4.445}}, "agreement_between_methods": ["The barrier for hopping along the step's foot spans 0.123 eV among these 3 methods, or 15% of their mean size.", "The adsorption energy at the step's foot spans 1.302 eV among these 3 methods, or 25% of their mean size.", "Of descent by a hop and descent by exchange, descent by a hop is lower in r²SCAN+rVV10, PBEsol and RPBE.", "They agree on the sign of each energy that more than one of them gives."], "rates_per_second": {"about": "At 25, 100, 250 and 400 °C, for crossing one copy of that saddle from the site that its barrier counts from, by transition-state theory with no tunnelling or recrossing. Every method takes r²SCAN+rVV10's prefactors, which treat the adatom alone, on a held slab, as a quantum harmonic oscillator. The prefactors haven't been checked against measurements, and an error of 0.1 eV in a barrier changes a rate 49-fold at 25 °C and 5.6-fold at 400 °C.", "hopping on the terrace": {"prefactor": "2.9e12, 2.9e12, 2.9e12, 2.9e12 (from vibrations of 3.6, 3.7 and 6.6 THz at the site, and 4.5 and 6.6 THz across the saddle)", "r²SCAN+rVV10": "2.3e8, 1.5e9, 1.3e10, 4.4e10", "PBEsol": "6.0e8, 3.3e9, 2.3e10, 6.7e10", "RPBE": "1.2e9, 5.6e9, 3.4e10, 9.0e10", "fastest_over_slowest": "5.1, 3.7, 2.5, 2.1"}, "hopping along the step's foot": {"prefactor": "7.5e12, 7.4e12, 7.3e12, 7.3e12 (from vibrations of 4.4, 4.8 and 6.6 THz at the site, and 2.8 and 6.9 THz across the saddle)", "r²SCAN+rVV10": "1.3e-1, 7.5e1, 1.1e5, 5.9e6", "PBEsol": "1.2e-2, 1.1e1, 2.7e4, 2.0e6", "RPBE": "1.4e0, 5.0e2, 4.1e5, 1.7e7", "fastest_over_slowest": "1.2e2, 46, 15, 8.3"}, "descending by a hop": {"prefactor": "3.1e12, 3.1e12, 3.1e12, 3.1e12 (from vibrations of 3.5, 3.6 and 6.9 THz at the site, and 4.4 and 6.5 THz across the saddle)", "r²SCAN+rVV10": "6.1e5, 1.4e7, 4.7e8, 3.3e9", "PBEsol": "8.7e4, 2.9e6, 1.5e8, 1.4e9", "RPBE": "4.3e6, 6.4e7, 1.4e9, 7.8e9", "fastest_over_slowest": "49, 22, 9.2, 5.6"}, "descending by exchange": {"prefactor": "2.9e12, 2.9e12, 2.9e12, 2.9e12 (assumed to be that for hopping on the terrace, so these rates may be tenfold off or more)", "r²SCAN+rVV10": "4.7e-4, 7.0e-1, 2.9e3, 2.9e5", "PBEsol": "1.3e-6, 6.4e-3, 1.0e2, 2.2e4", "RPBE": "9.2e-5, 1.9e-1, 1.1e3, 1.4e5", "fastest_over_slowest": "3.6e2, 1.1e2, 28, 14"}}, "sites_and_saddles_in_r²SCAN+rVV10": {"terrace site": {"nearest_neighbours_A": "3 Ir at 2.43", "distance_beyond_the_edge's_row_A": -2.99, "height_over_the_edge's_row_A": 1.89, "most_displaced_atom_of_the_slab": "Ir, by 0.07 Å", "adatom's_Bader_charge_e": 0.36, "adatom's_Hirshfeld_moment_muB": 1.04, "cell's_moment_muB": 1.1, "change_in_the_work_function_eV": -0.44, "atoms_around_the_adatom_A": "Ni 0.00 0.00 0.00; Ir -1.40 -1.13 -1.63; Ir 1.40 -1.13 -1.63; Ir 0.00 1.24 -2.10; Ir 0.00 -3.33 -1.26; Ir -2.72 1.18 -2.11; Ir 2.72 1.18 -2.11; Ir 0.00 -0.77 -3.95"}, "saddle on the terrace": {"energy_over_the_terrace_site_eV": 0.243, "nearest_neighbours_A": "1 Ir at 2.36, 1 Ir at 2.37", "distance_beyond_the_edge's_row_A": -3.38, "height_over_the_edge's_row_A": 1.95, "most_displaced_atom_of_the_slab": "Ir, by 0.08 Å", "adatom's_Bader_charge_e": 0.37, "adatom's_Hirshfeld_moment_muB": 1.02, "cell's_moment_muB": 0.91, "change_in_the_work_function_eV": -0.46, "adatom's_rough_share_of_the_motion_along_the_path": 0.96, "atoms_around_the_adatom_A": "Ni 0.00 0.00 0.00; Ir 0.73 -1.55 -1.63; Ir -0.70 0.85 -2.10; Ir -2.02 -1.48 -1.61; Ir 2.03 0.79 -2.05; Ir -0.68 -3.72 -1.24; Ir -3.40 0.79 -2.10; Ir 3.41 -1.49 -1.64; Ir 0.69 3.12 -2.57; Ir -0.67 -1.17 -3.93"}, "site at the brink": {"energy_over_the_terrace_site_eV": -0.031, "nearest_neighbours_A": "3 Ir at 2.42", "distance_beyond_the_edge's_row_A": -0.68, "height_over_the_edge's_row_A": 1.88, "most_displaced_atom_of_the_slab": "Ir, by 0.05 Å", "adatom's_Bader_charge_e": 0.29, "adatom's_Hirshfeld_moment_muB": 0.92, "cell's_moment_muB": 1.38, "change_in_the_work_function_eV": -0.47, "atoms_around_the_adatom_A": "Ni 0.00 0.00 0.00; Ir 0.00 1.22 -2.09; Ir -1.38 -1.06 -1.68; Ir 1.38 -1.06 -1.68; Ir 2.73 1.17 -2.12; Ir -2.73 1.17 -2.12; Ir 0.00 -0.85 -3.93"}, "saddle of the descent by a hop": {"energy_over_the_terrace_site_eV": 0.366, "nearest_neighbours_A": "2 Ir at 2.35", "distance_beyond_the_edge's_row_A": 0.67, "height_over_the_edge's_row_A": 1.81, "most_displaced_atom_of_the_slab": "Ir, by 0.07 Å", "adatom's_Bader_charge_e": 0.28, "adatom's_Hirshfeld_moment_muB": 1.13, "cell's_moment_muB": 1.91, "change_in_the_work_function_eV": -0.54, "adatom's_rough_share_of_the_motion_along_the_path": 0.99, "atoms_around_the_adatom_A": "Ni 0.00 0.00 0.00; Ir 1.40 0.29 -1.86; Ir -1.40 0.29 -1.86; Ir 0.00 2.49 -2.31; Ir 0.00 0.48 -4.13; Ir 1.36 -1.81 -3.56; Ir -1.36 -1.81 -3.56"}, "saddle of the descent by exchange": {"energy_over_the_terrace_site_eV": 0.903, "nearest_neighbours_A": "1 Ir at 2.27, 1 Ir at 2.38, 1 Ir at 2.49", "distance_beyond_the_edge's_row_A": -0.44, "height_over_the_edge's_row_A": 1.13, "most_displaced_atom_of_the_slab": "Ir, by 1.36 Å, with its neighbours 1 Ni at 2.27, 1 Ir at 2.41, 1 Ir at 2.43, 1 Ir at 2.82 Å", "adatom's_Bader_charge_e": 0.25, "adatom's_Hirshfeld_moment_muB": 0.92, "cell's_moment_muB": 2.69, "change_in_the_work_function_eV": -0.12, "adatom's_rough_share_of_the_motion_along_the_path": 0.35, "atoms_around_the_adatom_A": "Ni 0.00 0.00 0.00; Ir -1.24 -1.76 -0.74; Ir 0.89 1.66 -1.45; Ir 2.20 -0.63 -0.99; Ir -1.83 1.56 -1.39; Ir 0.87 -0.46 -3.23; Ir -3.36 -0.64 -0.98; Ir -1.82 -0.48 -3.18; Ir -0.45 -2.82 -2.77; Ir 3.57 1.56 -1.44; Ir -0.49 1.85 -3.69"}, "site at the step's foot": {"energy_over_the_terrace_site_eV": -1.17, "nearest_neighbours_A": "2 Ir at 2.45, 2 Ir at 2.59, 1 Ir at 2.69", "distance_beyond_the_edge's_row_A": 2.24, "height_over_the_edge's_row_A": -0.09, "most_displaced_atom_of_the_slab": "Ir, by 0.06 Å", "adatom's_Bader_charge_e": 0.36, "adatom's_Hirshfeld_moment_muB": 1.01, "cell's_moment_muB": 1.67, "change_in_the_work_function_eV": -0.14, "atoms_around_the_adatom_A": "Ni 0.00 0.00 0.00; Ir 1.39 0.10 -2.01; Ir -1.39 0.10 -2.01; Ir 1.35 2.18 -0.34; Ir -1.35 2.18 -0.34; Ir 0.00 -2.14 -1.62; Ir 0.00 2.42 -2.58; Ir 2.72 -2.17 -1.67; Ir -2.72 -2.17 -1.67"}, "saddle along the step's foot": {"energy_over_the_terrace_site_eV": -0.356, "nearest_neighbours_A": "1 Ir at 2.34, 1 Ir at 2.57, 1 Ir at 2.77, 1 Ir at 2.80", "distance_beyond_the_edge's_row_A": 2.86, "height_over_the_edge's_row_A": -0.14, "most_displaced_atom_of_the_slab": "Ir, by 0.13 Å", "adatom's_Bader_charge_e": 0.42, "adatom's_Hirshfeld_moment_muB": 1.12, "cell's_moment_muB": 1.34, "change_in_the_work_function_eV": -0.21, "adatom's_rough_share_of_the_motion_along_the_path": 0.99, "atoms_around_the_adatom_A": "Ni 0.00 0.00 0.00; Ir 0.22 0.76 -2.20; Ir -1.15 -1.55 -1.70; Ir 1.56 -1.54 -1.69; Ir 0.21 2.76 -0.43; Ir -2.51 0.72 -2.08; Ir 2.94 0.72 -2.09; Ir -2.50 2.81 -0.42; Ir 2.93 2.81 -0.43; Ir 0.21 -3.88 -1.27; Ir -1.15 3.03 -2.65"}}, "clean_surface": {"work_function_eV": {"r²SCAN+rVV10": 5.49, "PBEsol": 5.48, "RPBE": 5.22}}, "free_atom": {"moment_muB": {"r²SCAN+rVV10": 2.0, "PBEsol": 2.0, "RPBE": 2.0}}, "notes_on_the_results": {"doubts": ["The methods give the adatom unlike spins at its lowest site, with 1.0 μB in r²SCAN+rVV10, 0.0 μB in PBEsol and 0.4 μB in RPBE."]}, "run_times": ["r²SCAN+rVV10 relaxation of a bulk metal in the DFT code (1 atoms): 12 s on 8 vCPUs (AMD EPYC).", "r²SCAN+rVV10 relaxation of a clean slab (80 atoms): 1,100 s on 16 vCPUs (AMD EPYC).", "search for sites and paths on the learned potential PET-OMat-S v1.0.0 (81 atoms): 260 s on 8 vCPUs (AMD EPYC).", "r²SCAN+rVV10 single points that steer the search in the DFT code, 6 runs (81 atoms): 24 to 31 s each on one H100.", "search for sites and paths on the learned potential PET-OMat-S v1.0.0, corrected to the DFT points so far, 3 runs (81 atoms): 123 to 247 s each on 8 vCPUs (Intel Xeon).", "r²SCAN+rVV10 points that settle a minimum, and its search for lower states, in the DFT code, 4 runs (81 atoms): 52 to 56 s each on one H100.", "r²SCAN+rVV10 points that settle a saddle, and its search for lower states, in the DFT code, 4 runs (81 atoms): 68 to 79 s each on one H100.", "r²SCAN+rVV10 single point of a clean slab, with the search for lower states, in the DFT code (80 atoms): 826 s on 16 vCPUs (AMD EPYC).", "r²SCAN+rVV10 states of a free atom in the DFT code (1 atoms): 123 s on 8 vCPUs (AMD EPYC).", "r²SCAN+rVV10 single points for the adatom's vibrations in the DFT code, 6 runs (81 atoms): 51 to 73 s each on one H100.", "PBEsol relaxation of a bulk metal in the DFT code (1 atoms): 8 s on 8 vCPUs (AMD EPYC).", "PBEsol relaxation of a clean slab, 2 runs (80 atoms): 39 to 290 s each on 16 vCPUs (AMD EPYC).", "PBEsol single point of a clean slab, with the search for lower states, in the DFT code (80 atoms): 305 s on 16 vCPUs (AMD EPYC).", "PBEsol states of a free atom in the DFT code (1 atoms): 58 s on 8 vCPUs (AMD EPYC).", "PBEsol points that settle a minimum, and its search for lower states, in the DFT code, 4 runs (81 atoms): 33 to 45 s each on one H100.", "PBEsol points that settle a saddle, and its search for lower states, in the DFT code, 4 runs (81 atoms): 41 to 64 s each on one H100.", "RPBE relaxation of a bulk metal in the DFT code (1 atoms): 9 s on 8 vCPUs (AMD EPYC).", "RPBE relaxation of a clean slab, 2 runs (80 atoms): 39 to 423 s each on 16 vCPUs (AMD EPYC).", "RPBE single point of a clean slab, with the search for lower states, in the DFT code (80 atoms): 300 s on 16 vCPUs (AMD EPYC).", "RPBE states of a free atom in the DFT code (1 atoms): 18 s on 8 vCPUs (AMD EPYC).", "RPBE points that settle a minimum, and its search for lower states, in the DFT code, 4 runs (81 atoms): 32 to 45 s each on one H100.", "RPBE points that settle a saddle, and its search for lower states, in the DFT code, 4 runs (81 atoms): 38 to 46 s each on one H100."]}